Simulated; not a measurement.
{"formula": "TaNbSe4", "space_group": "C2/m", "property": "plasma frequency and Fermi velocity", "method": {"name": "r²SCAN+rVV10", "program": "The DFT code and BoltzTraP2 26.3.1", "known_error": "In our tests on 28 metals, its plasma frequencies missed the measured ones by 13% in the median and were mostly too high, most of all in the magnets Fe and FeSn, at 1.7 and 2.6 times the measured."}, "notes": ["BoltzTraP2 interpolated the bands from 1334 irreducible k-points. The sums over the Fermi surface are at 300 K, without spin–orbit coupling. The plasma frequency is Drude's, unscreened. All electrons are taken to have one mean free path λ, which isn't calculated. Correlations that make electrons heavier are left out."], "caution": "The crystal's structure or ground state is in some doubt; see the notes after the results.", "values": {"plasma_frequency_eV": 4.09, "rms_fermi_velocity_1e5_m_per_s": 5.01, "resistivity_times_mean_free_path_1e-16_ohm_m2": 15.5, "lowest_plasma_frequency_eV": 2.3, "highest_plasma_frequency_eV": 4.84, "resistivity_times_mean_free_path_along_best_axis_1e-16_ohm_m2": 11.8, "resistivity_times_mean_free_path_along_worst_axis_1e-16_ohm_m2": 36.9}, "structure": {"cell": {"a": 13.949, "b": 3.487, "c": 6.042, "beta": 115.66}, "sites": [["Ta", "2a", 0, 0, 0], ["Nb", "2d", 0, 0.5, 0.5], ["Se", "4i", 0.1307, 0, 0.462], ["Se", "4i", 0.3697, 0, 0.0345]], "relaxed_in": "r²SCAN+rVV10", "starting_structure": "a calculated one from the Alexandria database"}, "ground_state": {"method": "r²SCAN+rVV10", "program": "dft", "energy_above_hull_meV_per_atom": 36, "magnetic_order": "none"}, "notes_on_the_results": {"notes": ["The plasma frequency is 4.84 eV along c, 4.63 along b and 2.30 normal to the bc plane, with a root mean square of 4.09. On their own k-mesh, these sums have 0.56 states per eV and atom at the Fermi level.", "The resistivity times λ is 11.8 × 10⁻¹⁶ Ω m² along c, 12.4 along b and 36.9 normal to the bc plane, with a harmonic mean of 15.5.", "The remaining notes are on the crystal's structure and ground state.", "Another structure of this formula, one built by analogy with a form of TaWSe₄, in space group P-6m2, lies 35 meV per atom below the crystal."]}, "run_times": {"this_property": ["r²SCAN+rVV10 single point with band energies, 5 runs (6 atoms, 384 k-points): from 8 s (bands at 176 k-points) to 17 s (bands at 1,334 k-points) on 16 vCPUs, summing to 57 s.", "BoltzTraP2, band interpolation and Boltzmann transport, 3 runs (6 atoms, 5 bands): from 10 s (176 irreducible k-points) to 21 s (1,334 irreducible k-points) on 4 vCPUs (AMD EPYC), summing to 48 s.", "Together these used 18 vCPU-minutes."]}}